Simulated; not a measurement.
{"formula": "MgZnSnSe4", "space_group": "I-4", "property": "Mössbauer parameters", "of": {"nucleus": "119Sn"}, "method": {"name": "r²SCAN+rVV10", "program": "dft", "known_error": "In our tests its isomer shifts missed 27 measured ones by 0.12 mm/s on average, and its splittings were typically a quarter off, and too large for tin(II)."}, "notes": ["The parameters are for atoms at rest. Velocities are for the γ ray of 23.87 keV. The splitting has the sign of eQVzz, for the excited level's tabulated quadrupole moment Q of −132 mb (Stone, IAEA, INDC(NDS)-0833, 2021).", "The isomer shift is against CaSnO₃ or SnO₂, from the density at the nucleus by a straight line that is fitted to the measured shifts of 27 sites. How well it ranks similar crystals hasn't been tested.", "Spin–orbit coupling is left out, which can move the gradients at and beside Sn. In our tests it moved some heavy elements' by next to nothing, and Bi's in Bi₂Se₃ by over half.", "The remaining notes are on the crystal's structure and ground state.", "The gap in r²SCAN+rVV10 is typically 20 to 30% too narrow, by our tests.", "With spin–orbit coupling a gap in r²SCAN+rVV10 is usually too narrow, so it needn't be nearer the real one than the gap without."], "structure": {"cell": {"a": 5.737, "c": 11.21}, "sites": [["Mg", "2a", 0, 0, 0], ["Zn", "2c", 0, 0.5, 0.25], ["Sn", "2b", 0, 0, 0.5], ["Se", "8g", 0.2352, 0.259, 0.6395]], "relaxed_in": "r²SCAN+rVV10", "starting_structure": "a calculated one from the Alexandria database"}, "values": {"sites": {"Sn": {"isomer_shift_mm_per_s": 1.58, "quadrupole_splitting_mm_per_s": 0.05, "Vzz_1e21_V_per_m2": -0.59, "asymmetry": 0, "Vzz_axis": "along c"}}}, "ground_state": {"method": "r²SCAN+rVV10", "program": "dft", "energy_above_hull_meV_per_atom": 43, "magnetic_order": "none"}, "notes_on_the_results": {"notes": ["By Löwdin's projections, Sn's valence shell holds 1.26 s and 2.07 p electrons, of which the p orbital along the axis of Vzz holds 0.67 electrons, and the two across it 0.70 each on average. These counts move charge from anions to cations, so they compare only between sites with like neighbours, and to about 0.03 electron. In our tests an imbalance of under 0.2 electron followed the gradient poorly. In a few test crystals an s electron was worth about +3.6 mm/s of shift, and a p electron −0.4."]}, "run_times": {"this_property": ["r²SCAN+rVV10 single point with electric field gradients (7 atoms, 200 k-points): 24 s on 4 vCPUs (AMD EPYC).", "r²SCAN+rVV10 single point (7 atoms, 200 k-points): 65 s on 4 vCPUs (Intel Xeon).", "Together these used 5.9 vCPU-minutes."]}}